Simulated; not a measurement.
{"formula": "K4ThPu3Se8", "space_group": "R-3m", "property": "Bader charges", "method": {"name": "r²SCAN+rVV10, with Bader's analysis of the density", "program": "our DFT code", "known_error": "In our tests on over 100 crystals, our DFT code's and VASP's mean charges of an element differed by 0.01 e in the median, and by about 0.3 e at most, in perchlorates, where our DFT code's match a calculation with all the electrons."}, "notes": ["A Bader charge is not an oxidation state: in a salt it's usually smaller, and in an alloy it also counts how the atoms share the space.", "Our own script averages the atoms' charges, and gives any maximum of the density on a bond between two like atoms of a non-metal or metalloid to those atoms.", "Electrons between the atoms, as in an electride, count as an atom's unless the density has a maximum there.", "The values leave out spin–orbit coupling.", "The remaining notes are on the crystal's structure and ground state.", "A partly filled 5f shell has several states in r²SCAN, and a calculation can end in one that is up to 0.1 eV per atom above the lowest, with another gap and another ranking of the magnetic orders. In our tests, r²SCAN's volumes for metals with moments on plutonium ran from 6% too small to 10% too large.", "The ground state's moments on plutonium are the spins alone, without the orbital moments that spin–orbit coupling brings. The real moments on plutonium, and their order, may be quite different, and in many such metals they vanish.", "r²SCAN+rVV10 can give a metal moments that are too large, or that the real one lacks, and can choose the wrong order."], "caution": "The crystal's structure or ground state is in some doubt; see the notes after the results.", "values": {"mean_charges_e": {"K": 0.8, "Th": 2.23, "Pu": 1.65, "Se": -1.3}, "mean_basin_volumes_Å3": {"K": 21.5, "Th": 22.3, "Pu": 22.6, "Se": 38.8}}, "structure": {"cell": {"a": 8.641, "c": 22.58}, "sites": [["K", "3a", 0, 0, 0], ["K", "9e", 0.5, 0, 0], ["Th", "3b", 0, 0, 0.5], ["Pu", "9d", 0.5, 0, 0.5], ["Se", "6c", 0, 0, 0.2372], ["Se", "18h", 0.1638, 0.8362, 0.5707]], "relaxed_in": "r²SCAN+rVV10", "starting_structure": "a calculated one from the Alexandria database"}, "ground_state": {"method": "r²SCAN+rVV10", "program": "our DFT code", "energy_above_hull_meV_per_atom": 0, "magnetic_order": "ferromagnetic", "kind_of_order_is_decided_in_this_method": false}, "notes_on_the_results": {"notes": ["The remaining notes are on the crystal's structure and ground state.", "The magnetic order is undecided, since the lowest states are too close to rank with confidence.", "The ground state's Fermi level lies less than 0.1 eV above a gap of about 0.5 eV, with 1 electron between them for every 16 atoms. DFT can miss strong correlation in the 5f bands of plutonium, so the real states at the Fermi level may be quite different."]}, "run_times": {"this_property": ["Our DFT code, r²SCAN+rVV10 single point with Bader charges (16 atoms, 8×8×8 k-mesh, spin-polarised): 4.0 min on 16 vCPUs (Intel Xeon)."]}}